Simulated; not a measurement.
{"formula": "AgGaS2", "space_group": "I-42d", "property": "relaxed structure and ground state", "method": {"name": "SCAN", "program": "VASP 6.6.1", "in_general": "The crystal is relaxed with density functional theory in VASP, a plane-wave PAW code, using SCAN, a meta-GGA functional, with spin. DFT starts from a learned potential's guess (PET-MAD or PET-OMat) where that lies near the starting structure, and from the starting structure too where the guess goes far. A few collinear magnetic orders are tried wherever a moment survives, and the relaxation keeps the starting symmetry unless such an order lowers it. All this is at 0 K, for perfectly ordered crystals, without zero-point energy, spin–orbit coupling, a Hubbard U or long-range dispersion forces. VASP gives the energies, forces and stresses, and our own optimiser moves the atoms and the cell, with the stress corrected for the finite cutoff."}, "values": {"volume_Å3_per_atom": 21.36, "density_g_per_cm3": 4.7, "formation_energy_eV_per_atom": -0.598, "band_gap_eV": 1.48, "least_direct_gap_eV": 1.48, "magnetic_order": "none"}, "structure": {"cell": {"a": 5.733, "c": 10.399}, "sites": [["Ag", "4a", 0, 0, 0], ["Ga", "4b", 0, 0, 0.5], ["S", "8d", 0.2881, 0.25, 0.125]], "relaxed_in": "SCAN", "starting_structure": "a measured one from the Crystallography Open Database", "before_relaxation": {"space_group": "I-42d", "cell": {"a": 5.743, "c": 10.26}, "sites": [["Ag", "4a", 0, 0, 0], ["Ga", "4b", 0, 0, 0.5], ["S", "8d", 0.28, 0.25, 0.125]]}}, "measured": ["Measured at an unlisted temperature: a = 5.743 Å and c = 10.260 Å (Hahn et al., Zeitschrift für anorganische und allgemeine Chemie, 1953; COD 1509348). The relaxed volume is 1.0% larger. In the measured cell, the relaxed fractional coordinates put every atom within 0.05 Å of its measured place."], "notes_on_the_results": {"notes": ["Relaxed AgGaS₂: space group I-42d, 8 atoms in the primitive cell, 21.36 Å³ per atom, 4.70 g/cm³", "Neighbours: Ag has 4 S at 2.54 Å [AgS₄ tetrahedron, angles 105 to 119°]. Ga has 4 S at 2.28 Å [GaS₄ tetrahedron]. S has 2 Ga at 2.28 Å (116° apart) and 2 Ag at 2.54 Å. The shortest Ag–Ag distance is 3.87 Å, Ag–Ga 3.87 Å and Ga–Ga 3.87 Å.", "Formation energy: −0.598 eV per atom, from fcc Ag (space group Fm-3m), α-Ga (space group Cmce) and orthorhombic S₈ (space group Fddd).", "Magnetism: no moments survive from a start with parallel spins.", "Band gap (SCAN): 1.48 eV, direct, at Γ."]}, "run_times": {"this_calculation": ["VASP, SCAN single point, 2 runs (8 atoms): 3.9 min (32 k-points, spin-polarised, light settings) and 5.1 min (147 k-points) on 4 vCPUs (Intel Xeon).", "The learned potential PET-OMat, finite-difference Hessian to precondition DFT's relaxation (8 atoms): 7 s on 4 vCPUs (Intel Xeon).", "VASP, SCAN relaxation (8 atoms, 32 k-points, 3 steps): 3.8 min on 16 vCPUs (Intel Xeon).", "VASP, SCAN single point with band energies (8 atoms, 75 k-points, bands at 41 k-points): 15 min on 16 vCPUs (AMD EPYC).", "Together these used 5.5 vCPU-hours."]}}